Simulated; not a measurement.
{"formula": "CeCuCd", "space_group": "P-62m", "property": "Bader charges", "method": {"name": "r²SCAN, with Bader's analysis of the density", "program": "our DFT code", "known_error": "In our tests on over 100 crystals, our DFT code's and VASP's mean charges of an element differed by 0.01 e in the median, and by about 0.3 e at most, in perchlorates, where our DFT code's match a calculation with all the electrons."}, "notes": ["Sites are numbered by element in the order of the structure's list, and are given only where an element's atoms differ by 0.05 e or more.", "A Bader charge is not an oxidation state: in a salt it's usually smaller, and in an alloy it also counts how the atoms share the space.", "Our own script averages the atoms' charges, and gives any maximum of the density on a bond between two like atoms of a non-metal or metalloid to those atoms.", "Electrons between the atoms, as in an electride, count as an atom's unless the density has a maximum there.", "The remaining notes are on the crystal's structure and ground state.", "r²SCAN leaves the 4f electron of trivalent Ce at the Fermi level, which can make an insulator a metal. A partly filled 4f shell has several states in r²SCAN, and a calculation can end in one that is up to 0.1 eV per atom above the lowest.", "r²SCAN can give a metal moments that are too large, or that the real one lacks, and can choose the wrong order."], "caution": "The crystal's structure or ground state is in some doubt; see the notes after the results.", "values": {"mean_charges_e": {"Ce": 1.31, "Cu": -0.85, "Cd": -0.46}, "charges_of_unlike_sites_e": {"Cu1": -0.56, "Cu2": -1.0}, "mean_basin_volumes_Å3": {"Ce": 23.0, "Cu": 20.5, "Cd": 24.1}}, "structure": {"cell": {"a": 7.598, "c": 4.057}, "sites": [["Ce", "3f", 0.4163, 0, 0], ["Cu", "1a", 0, 0, 0], ["Cu", "2d", "1/3", "2/3", 0.5], ["Cd", "3g", 0.758, 0, 0.5]], "relaxed_in": "r²SCAN", "starting_structure": "a calculated one from the Materials Project"}, "ground_state": {"method": "r²SCAN", "program": "our DFT code", "energy_above_hull_meV_per_atom": 23, "magnetic_order": "ferromagnetic", "kind_of_order_is_decided_in_this_method": false}, "notes_on_the_results": {"notes": ["The remaining notes are on the crystal's structure and ground state.", "Learned potentials relaxed some other structures of this formula and put them higher, and DFT didn't calculate them, so one may still be lower.", "The magnetic order is undecided, since the lowest states are too close to rank with confidence.", "The magnetic order is in doubt, since the runs that ranked the orders may have filled the orbitals differently."]}, "run_times": {"this_property": ["Our DFT code, r²SCAN single point with Bader charges (9 atoms, 576 k-points, spin-polarised): 7.5 min on 4 vCPUs (AMD EPYC)."]}}